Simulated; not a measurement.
{"formula": "C9H9F3N4O4", "space_group": "P-1", "property": "electric field gradients and quadrupole couplings", "method": {"name": "r²SCAN+rVV10", "program": "dft", "known_error": "In our tests on 74 crystals, 83 quadrupole couplings of various elements lay typically 10% from the measured ones, and within 25% four times in five, though small ones can be far off."}, "notes": ["The gradients are for atoms at rest. Vzz is the tensor's principal value of largest size. A coupling is the size of eQVzz/h, for the isotope's tabulated quadrupole moment Q (Stone, IAEA, INDC(NDS)-0833, 2021). A site's number counts its element's sites in the structure's order.", "Our tests had no ²H, and no ¹⁴N in a molecule. Where water or a CH₃, NH₃ or NH₄ group turns, a measured coupling is an average, and can be far smaller.", "The remaining notes are on the crystal's structure and ground state.", "In a crystal of molecules, the gap in r²SCAN+rVV10 was typically 35 to 45% narrower than by G₀W₀ in our tests."], "caution": "Some of these results are doubtful; see the notes after them.", "structure": {"cell": {"a": 5.11, "b": 8.472, "c": 12.784, "alpha": 91.49, "beta": 95.8, "gamma": 103.24}, "sites": [["C", "2i", -0.0124, 0.1702, 0.2897], ["C", "2i", 0.2002, 0.6663, 0.2148], ["C", "2i", 0.1855, 0.2377, 0.0215], ["C", "2i", 0.2392, 0.4105, 0.2972], ["C", "2i", 0.2564, 0.0257, 0.41], ["C", "2i", 0.3733, 0.6136, 0.5793], ["C", "2i", 0.4125, 0.3537, 0.6614], ["C", "2i", 0.371, 0.3195, 0.3632], ["C", "2i", 0.4164, 0.2201, 0.1054], ["H", "2i", 0.0993, 0.3932, 0.5588], ["H", "2i", 0.0644, 0.5846, 0.1558], ["H", "2i", 0.0855, 0.7313, 0.2605], ["H", "2i", 0.1765, 0.9345, 0.732], ["H", "2i", 0.075, 0.9285, 0.3968], ["H", "2i", 0.2344, 0.6601, 0.8294], ["H", "2i", 0.3072, 0.0577, 0.4936], ["H", "2i", 0.3464, 0.7538, 0.1769], ["H", "2i", 0.423, -0.0119, 0.3776], ["O", "2i", 0.2383, 0.6819, 0.5175], ["O", "2i", 0.3139, 0.2084, 0.6667], ["O", "2i", 0.3945, 0.646, 0.8828], ["O", "2i", 0.4096, 0.0948, 0.1493], ["N", "2i", 0.0015, 0.3175, 0.2515], ["N", "2i", 0.2027, 0.1662, 0.357], ["N", "2i", 0.2823, 0.4505, 0.5993], ["N", "2i", 0.3442, 0.5705, 0.2828], ["F", "2i", -0.0494, 0.1396, 0.0375], ["F", "2i", 0.1519, 0.3899, 0.0215], ["F", "2i", 0.2445, 0.2, 0.925]], "relaxed_in": "r²SCAN+rVV10", "starting_structure": "a measured one from the Crystallography Open Database"}, "values": {"sites": {"C1": {"Vzz_1e21_V_per_m2": -2.53, "asymmetry": 0.35}, "C2": {"Vzz_1e21_V_per_m2": 4.17, "asymmetry": 0.11}, "C3": {"Vzz_1e21_V_per_m2": -3.95, "asymmetry": 0.02}, "C4": {"Vzz_1e21_V_per_m2": -1.79, "asymmetry": 0.28}, "C5": {"Vzz_1e21_V_per_m2": 4.24, "asymmetry": 0.16}, "C6": {"Vzz_1e21_V_per_m2": 2.72, "asymmetry": 0.88}, "C7": {"Vzz_1e21_V_per_m2": 1.87, "asymmetry": 0.97}, "C8": {"Vzz_1e21_V_per_m2": 2.16, "asymmetry": 0.02}, "C9": {"Vzz_1e21_V_per_m2": 3.15, "asymmetry": 0.61}, "H1": {"Vzz_1e21_V_per_m2": 2.78, "asymmetry": 0.19, "isotope": "2H", "quadrupole_coupling_size_MHz": 0.192, "highest_NQR_line_MHz": 0.153}, "H2": {"Vzz_1e21_V_per_m2": 2.79, "asymmetry": 0.09, "isotope": "2H", "quadrupole_coupling_size_MHz": 0.193, "highest_NQR_line_MHz": 0.149}, "H3": {"Vzz_1e21_V_per_m2": 2.72, "asymmetry": 0.07, "isotope": "2H", "quadrupole_coupling_size_MHz": 0.188, "highest_NQR_line_MHz": 0.144}, "H4": {"Vzz_1e21_V_per_m2": 2.76, "asymmetry": 0.07, "isotope": "2H", "quadrupole_coupling_size_MHz": 0.191, "highest_NQR_line_MHz": 0.146}, "H5": {"Vzz_1e21_V_per_m2": 2.64, "asymmetry": 0.08, "isotope": "2H", "quadrupole_coupling_size_MHz": 0.183, "highest_NQR_line_MHz": 0.141}, "H6": {"Vzz_1e21_V_per_m2": 1.59, "asymmetry": 0.21, "isotope": "2H", "quadrupole_coupling_size_MHz": 0.11, "highest_NQR_line_MHz": 0.088}, "H7": {"Vzz_1e21_V_per_m2": 2.76, "asymmetry": 0.08, "isotope": "2H", "quadrupole_coupling_size_MHz": 0.191, "highest_NQR_line_MHz": 0.147}, "H8": {"Vzz_1e21_V_per_m2": 2.75, "asymmetry": 0.08, "isotope": "2H", "quadrupole_coupling_size_MHz": 0.19, "highest_NQR_line_MHz": 0.147}, "H9": {"Vzz_1e21_V_per_m2": 2.71, "asymmetry": 0.08, "isotope": "2H", "quadrupole_coupling_size_MHz": 0.187, "highest_NQR_line_MHz": 0.144}, "O1": {"Vzz_1e21_V_per_m2": -13.7, "asymmetry": 0.52, "isotope": "17O", "quadrupole_coupling_size_MHz": 8.51, "highest_NQR_line_MHz": 2.43}, "O2": {"Vzz_1e21_V_per_m2": -13.3, "asymmetry": 0.55, "isotope": "17O", "quadrupole_coupling_size_MHz": 8.25, "highest_NQR_line_MHz": 2.35}, "O3": {"Vzz_1e21_V_per_m2": 12.0, "asymmetry": 0.03, "isotope": "17O", "quadrupole_coupling_size_MHz": 7.44, "highest_NQR_line_MHz": 2.23}, "O4": {"Vzz_1e21_V_per_m2": -15.1, "asymmetry": 0.03, "isotope": "17O", "quadrupole_coupling_size_MHz": 9.33, "highest_NQR_line_MHz": 2.8}, "N1": {"Vzz_1e21_V_per_m2": -5.49, "asymmetry": 0.84, "Vzz_axis": "at 51° to its shortest bond (to C)", "isotope": "14N", "quadrupole_coupling_size_MHz": 2.71, "highest_NQR_line_MHz": 2.6}, "N2": {"Vzz_1e21_V_per_m2": -4.87, "asymmetry": 0.25, "Vzz_axis": "at 88° to its shortest bond (to C)", "isotope": "14N", "quadrupole_coupling_size_MHz": 2.41, "highest_NQR_line_MHz": 1.96}, "N3": {"Vzz_1e21_V_per_m2": -6.51, "asymmetry": 0.47, "Vzz_axis": "at 88° to the line to its nearest atom, an H", "isotope": "14N", "quadrupole_coupling_size_MHz": 3.22, "highest_NQR_line_MHz": 2.79}, "N4": {"Vzz_1e21_V_per_m2": -8.07, "asymmetry": 0.09, "Vzz_axis": "at 89° to its shortest bond (to C)", "isotope": "14N", "quadrupole_coupling_size_MHz": 3.99, "highest_NQR_line_MHz": 3.08}, "F1": {"Vzz_1e21_V_per_m2": 27.6, "asymmetry": 0.03}, "F2": {"Vzz_1e21_V_per_m2": 27.3, "asymmetry": 0.05}, "F3": {"Vzz_1e21_V_per_m2": 27.4, "asymmetry": 0.0}}}, "ground_state": {"method": "r²SCAN+rVV10", "program": "dft", "energy_above_hull_meV_per_atom": 207, "magnetic_order": "none"}, "notes_on_the_results": {"notes": ["By Löwdin's projections, N1's p orbital along the axis of Vzz holds 1.49 electrons, and the two across it 1.24 each on average; N3's p orbital along the axis of Vzz holds 1.57 electrons, and the two across it 1.25 each on average; N4's p orbital along the axis of Vzz holds 1.54 electrons, and the two across it 1.19 each on average. These counts move charge from anions to cations, so they compare only between sites with like neighbours, and to about 0.03 electron. In our tests such counts followed large changes of a gradient, but not always those of about 10%.", "Where the asymmetry is near 1, Vzz's sign and axis say little.", "The remaining notes are on the crystal's structure and ground state.", "The crystal's relaxation moved far from the starting structure.", "Its volume ends 14% smaller and its cell's c ends 14% shorter than in the measured structure from which it began. The calculation leaves out thermal and zero-point expansion."]}, "run_times": {"this_property": ["r²SCAN+rVV10 single point with electric field gradients (58 atoms, 84 k-points): 21 s on 16 vCPUs (AMD EPYC).", "r²SCAN+rVV10 single point (58 atoms, 84 k-points): 52 s on 16 vCPUs (Intel Xeon).", "Together these used 19 vCPU-minutes."]}}